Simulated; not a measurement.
{"formula": "Nb2AlSb3", "space_group": "P-4m2", "property": "Mössbauer parameters", "of": {"nucleus": "121Sb"}, "method": {"name": "r²SCAN", "program": "dft", "known_error": "In our tests its isomer shifts missed 16 measured ones by 0.5 mm/s on average, and its quadrupole couplings missed 83 measured ones of various elements, three of them Sb's, by 10% in the median."}, "notes": ["The parameters are for atoms at rest. Velocities are for the γ ray of 37.13 keV. The coupling is eQVzz, for the ground level's tabulated quadrupole moment Q of −543 mb (Stone, IAEA, INDC(NDS)-0833, 2021). A site's number counts its element's sites in the structure's order.", "The isomer shift is against InSb, from the density at the nucleus by a straight line that is fitted to the measured shifts of 16 sites. In our tests that line put InSb itself at +0.47 mm/s, and not at zero. How well it ranks similar crystals hasn't been tested.", "Spin–orbit coupling is left out, which can move the gradients at and beside Sb. In our tests it moved some heavy elements' by next to nothing, and Bi's in Bi₂Se₃ by over half."], "structure": {"cell": {"a": 3.834, "c": 8.364}, "sites": [["Nb", "2g", 0, 0.5, 0.2552], ["Al", "1a", 0, 0, 0], ["Sb", "1b", 0.5, 0.5, 0], ["Sb", "2g", 0, 0.5, 0.613]], "relaxed_in": "r²SCAN", "starting_structure": "a calculated one from the Alexandria database"}, "values": {"sites": {"Sb1": {"isomer_shift_mm_per_s": 2.17, "quadrupole_coupling_mm_per_s": 5.09, "Vzz_1e21_V_per_m2": -11.6, "asymmetry": 0, "Vzz_axis": "along c"}, "Sb2": {"isomer_shift_mm_per_s": 0.69, "quadrupole_coupling_mm_per_s": -0.11, "Vzz_1e21_V_per_m2": 0.25, "asymmetry": 0.57, "Vzz_axis": "at right angles to c"}}, "mean_isomer_shift_mm_per_s": 1.18}, "ground_state": {"method": "r²SCAN", "program": "dft", "energy_above_hull_meV_per_atom": 24, "magnetic_order": "none"}, "notes_on_the_results": {"notes": ["By Löwdin's projections, Sb1's valence shell holds 1.33 s and 3.38 p electrons, of which the p orbital along the axis of Vzz holds 1.24 electrons, and the two across it 1.07 each on average; Sb2's valence shell holds 1.55 s and 3.35 p electrons, of which the p orbital along the axis of Vzz holds 1.11 electrons, and the two across it 1.12 each on average. These counts move charge from anions to cations, so they compare only between sites with like neighbours, and to about 0.03 electron. In our tests an imbalance of under 0.2 electron followed the gradient poorly. In a few test crystals an s electron was worth about −19 mm/s of shift, and a p electron +1."]}, "run_times": {"this_property": ["r²SCAN single point with electric field gradients (6 atoms, 3,150 k-points): 13 s on 16 vCPUs (AMD EPYC).", "r²SCAN single point with electric field gradients (6 atoms, 1,440 k-points): 28 s on 4 vCPUs (AMD EPYC).", "r²SCAN single point (6 atoms, 648 k-points): 16 s on 4 vCPUs (AMD EPYC).", "Together these used 6.4 vCPU-minutes."]}}